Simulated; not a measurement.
{"formula": "Na2RuH2F8", "space_group": "C2/m", "property": "band gap", "method": {"name": "HSE06, without phonons or spin–orbit coupling", "program": "dft", "known_error": "In our one test on a magnet of a 4d or 5d metal HSE06's gap was about 2 eV wider than the measured one, and in 44 magnetic insulators of 3d metals it missed by 0.7 eV on average."}, "notes": ["Whether the gap is direct is judged in the zone of the magnetic cell, which is twice as large as the crystal's primitive cell and folds its bands.", "Excitations within a partly filled d shell can absorb light far below this gap.", "The remaining notes are on the crystal's structure and ground state.", "r²SCAN can choose the wrong magnetic order, or give one to a crystal that really has none."], "caution": "The crystal's structure or ground state is in some doubt; see the notes after the results.", "values": {"band_gap_eV": 2.57, "gap_type": "direct", "least_direct_gap_eV": 2.57}, "structure": {"cell": {"a": 7.397, "b": 8.005, "c": 5.46, "beta": 114.35}, "sites": [["Na", "4g", 0, 0.2647, 0], ["Ru", "2c", 0, 0, 0.5], ["H", "4i", 0.3525, 0, 0.2766], ["F", "4i", 0.1447, 0, 0.2693], ["F", "4i", 0.4672, 0, 0.2361], ["F", "8j", 0.1671, 0.1661, 0.7379]], "relaxed_in": "r²SCAN", "starting_structure": "a guess, made by putting other elements into another crystal's structure, and relaxing or resizing it with learned potentials"}, "ground_state": {"method": "r²SCAN", "program": "dft", "energy_above_hull_meV_per_atom": 0, "band_gap_eV": 0.73, "magnetic_order": "antiferromagnetic", "kind_of_order_is_decided_in_this_method": false}, "notes_on_the_results": {"notes": ["The remaining notes are on the crystal's structure and ground state.", "The magnetic order is undecided, since the lowest states are too close to rank with confidence.", "The gap depends on the order: in r²SCAN and on the same k-points, another state, with a net moment of 2.0 μB per formula unit, has a gap that is 0.08 eV narrower.", "The ground state leaves out spin–orbit coupling, which is strong on Ru, and can change or remove the moments, and with them the order and any gap."]}, "run_times": {"this_property": ["HSE06 single point with band energies (26 atoms, 30 k-points, bands at 6 k-points, spin-polarised): 34 s on 16 vCPUs (AMD EPYC)."]}}